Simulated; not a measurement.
{"formula": "Sr2CdWO6", "space_group": "Fm-3m", "property": "electric field gradients and quadrupole couplings", "method": {"name": "r²SCAN", "program": "dft", "known_error": "In our tests on 74 crystals, 83 quadrupole couplings of various elements lay typically 10% from the measured ones, and within 25% four times in five, though small ones can be far off."}, "notes": ["The gradients are for atoms at rest. Vzz is the tensor's principal value of largest size. A coupling is the size of eQVzz/h, for the isotope's tabulated quadrupole moment Q (Stone, IAEA, INDC(NDS)-0833, 2021).", "Spin–orbit coupling is left out, which can move the gradients at and beside W. In our tests it moved some heavy elements' by next to nothing, and Bi's in Bi₂Se₃ by over half.", "The remaining notes are on the crystal's structure and ground state.", "A real form can lie above another if it is made at high pressure or temperature. DFT can also misrank two forms, as r²SCAN puts rutile above anatase, and hcp Co above bcc.", "In a wide-gap oxide of Ti, V, Nb, Ta, Mo or W, the gap in r²SCAN is typically 0 to 15% below the measured edge of absorption, by our tests.", "With spin–orbit coupling a gap in r²SCAN is usually too narrow, so it needn't be nearer the real one than the gap without."], "caution": "The crystal's structure or ground state is in some doubt; see the notes after the results.", "values": {"sites": {"Sr": {"Vzz_1e21_V_per_m2": 0.0}, "Cd": {"Vzz_1e21_V_per_m2": 0.0}, "W": {"Vzz_1e21_V_per_m2": 0.0}, "O": {"Vzz_1e21_V_per_m2": 1.49, "asymmetry": 0.0, "Vzz_axis": "along ⟨100⟩ (towards a neighbouring W)", "isotope": "17O", "quadrupole_coupling_size_MHz": 0.922, "highest_NQR_line_MHz": 0.277}}}, "structure": {"cell": {"a": 8.227}, "sites": [["Sr", "8c", 0.25, 0.25, 0.25], ["Cd", "4a", 0, 0, 0], ["W", "4b", 0.5, 0.5, 0.5], ["O", "24e", 0.2682, 0, 0]], "relaxed_in": "r²SCAN", "starting_structure": "a calculated one from the Materials Project"}, "ground_state": {"method": "r²SCAN", "program": "dft", "energy_above_hull_meV_per_atom": 69, "magnetic_order": "none"}, "notes_on_the_results": {"notes": ["Among the atoms of O, Vzz lies along 3 different directions.", "By Löwdin's projections, O's p orbital along the axis of Vzz holds 1.65 electrons, and the two across it 1.69 each on average. These counts move charge from anions to cations, so they compare only between sites with like neighbours, and to about 0.03 electron. In our tests an imbalance of under 0.2 electron followed the gradient poorly.", "The remaining notes are on the crystal's structure and ground state.", "The crystal lies 69 meV per atom above another structure of this formula, one from the Materials Project in space group P2_1/c."]}, "run_times": {"this_property": ["r²SCAN single point with electric field gradients (10 atoms, 7×7×7 k-mesh): 5 s on 4 vCPUs (AMD EPYC).", "r²SCAN single point (10 atoms, 7×7×7 k-mesh): 7 s on 4 vCPUs (AMD EPYC).", "Together these used 48 vCPU-seconds."]}}